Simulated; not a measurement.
{"formula": "NdYbSe3", "space_group": "Cmcm", "property": "band gap", "method": {"name": "HSE06, without phonons or spin–orbit coupling", "program": "our DFT code", "known_error": "We have no test on such magnets, and in our tests on 44 magnetic insulators of 3d metals HSE06 missed the measured gap by 0.7 eV on average."}, "notes": ["Whether the gap is direct is judged in the zone of the magnetic cell, which is twice as large as the crystal's primitive cell and folds its bands.", "Real 4f levels can lie within the gap, and absorb light below it.", "HSE06 with spin–orbit coupling isn't set up here for magnets.", "Spin–orbit coupling, which is left out, splits a partly filled f shell, and may change this gap markedly.", "The remaining notes are on the crystal's structure and ground state.", "Nd is calculated as trivalent, with its 4f electrons held in the core, so their moment and levels are left out. Its PAW file is pslibrary's, regenerated with an added f projector that was set by agreement with VASP.", "r²SCAN binds trivalent Yb too weakly, by about 0.6 eV for each Yb atom beyond its usual error, and divalent YbCl₂ by 0.4, in our tests against measurement. It also puts Yb's filled 4f levels too high, which narrows the gap of a compound of divalent Yb or closes it.", "r²SCAN+rVV10 can give a metal moments that are too large, or that the real one lacks, and can choose the wrong order."], "caution": "The crystal's structure or ground state is in some doubt; see the notes after the results.", "values": {"band_gap_eV": 1.06, "gap_type": "indirect", "least_direct_gap_eV": 1.16, "band_gap_with_spin_orbit_eV": null, "sizes_of_the_largest_moments_within_atomic_spheres_μB": {"Yb": 0.95}}, "structure": {"cell": {"a": 4.029, "b": 13.077, "c": 9.916}, "sites": [["Nd", "4c", 0, 0.2517, 0.25], ["Yb", "4a", 0, 0, 0], ["Se", "4c", 0, 0.9129, 0.25], ["Se", "8f", 0, 0.355, 0.5657]], "relaxed_in": "r²SCAN+rVV10", "starting_structure": "a measured one from the Crystallography Open Database"}, "ground_state": {"method": "r²SCAN+rVV10", "program": "our DFT code", "energy_above_hull_meV_per_atom": 35, "band_gap_eV": 0.0, "magnetic_order_without_the_4f_moments_of_Nd": "antiferromagnetic"}, "notes_on_the_results": {"notes": ["The structure was relaxed as a metal's, since r²SCAN+rVV10 leaves it no gap.", "The remaining notes are on the crystal's structure and ground state.", "Two compounds that might be among its lowest competing phases, NdYb₃Se₆ (structure by analogy, space group P2_1/m, with 20 atoms in its primitive cell) and Nd₄Yb₁₁Se₂₂ (structure by analogy, space group C2/m, with 37 atoms in its primitive cell), went uncalculated, so the energy above the hull may be too low.", "With an open 4f shell on Yb, the crystal may really have a gap: in our tests r²SCAN left none in NaYbS₂, to which HSE06 gave 2.2 eV."]}, "run_times": {"this_property": ["Our DFT code, HSE06 single point with band energies, 2 runs (20 atoms, 36 k-points, spin-polarised): 52 min (bands at 8 k-points) and 58 min (bands at 7 k-points) on 32 vCPUs (AMD EPYC)."]}}